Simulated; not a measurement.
{"formula": "La4YMg3", "space_group": "P4/mmm", "property": "orbital make-up of the electronic states", "method": {"name": "r²SCAN, with Löwdin's projections of the states", "program": "our DFT code", "known_error": "In our tests on 61 crystals, our DFT code and VASP agreed within 0.05 eV on a centre and 1 point on a share nine times in ten, but another choice of orbitals often changes a share by 10 to 60% of itself, and typically moves a centre by 0.1 eV, or by 0.3 for an early metal's d and 0.7 for a metal's p."}, "notes": ["Our DFT code projects the states on free atoms' orbitals, made orthogonal by Löwdin's method, and our own script averages over energy, so counts and shares are approximate.", "A shell's centre is the mean energy of the middle 80% of its filled states, over all its element's atoms, and its marks are the means around their 10% and 90% points. Its count includes its share of the bonds, so a formally empty shell has one too.", "Energies are from the Fermi level, and states are counted down to −12 eV, or −17 for La 5d and Y 4d. A shell may have gaps between its marks, so its centre is a mean and needn't be a level. Weight in a distant band can pull a mark far out, and the centre too.", "Densities of states are of both spins, and are converged to about 5%, except beside narrow peaks and in dips. Those at the Fermi level are averaged over about 0.1 eV, so beside a steep edge they take in its tail.", "The rest of the states lies in shells that aren't named, such as most elements' outer s, or in no orbital, as between the atoms. Most metals' empty p shells aren't projected on, so their neighbours' counts and shares take in part of that weight.", "The d shells of La and Y are wide enough to take in part of the neighbours' states, so their weight in the filled states and at the Fermi level can be too high.", "The f shell of La is empty in the free atom, so its count is mixed in from other states, and its weight in the filled states and at the Fermi level depends much on the projection.", "The remaining notes are on the crystal's structure and ground state.", "r²SCAN can give a metal moments that are too large, or that the real one lacks, and can choose the wrong order."], "values": {"filled_shells": {"La 5d": {"electrons_per_atom": 2.7, "centre_eV": -1.05, "lower_mark_eV": -2.6, "upper_mark_eV": -0.2}, "La 4f": {"electrons_per_atom": 0.1, "centre_eV": -0.61, "lower_mark_eV": -1.6, "upper_mark_eV": -0.1}, "Y 4d": {"electrons_per_atom": 1.8, "centre_eV": -0.8, "lower_mark_eV": -1.7, "upper_mark_eV": -0.2}}, "states_at_the_fermi_level_per_eV_per_atom": 0.8, "mean_states_per_eV_per_atom_in_ranges_from_the_fermi_level": {"−1.5 to 0 eV": 1.04, "−0.3 to 0 eV": 0.94, "0 to 0.3 eV": 1.12, "0 to 1.5 eV": 1.26}, "shares_at_the_fermi_level_percent": {"La 5d": 66, "Y 4d": 12, "La 4f": 6, "the rest": 16}, "states_at_the_fermi_level_per_eV_per_atom_of_its_element": {"La 5d": 1.05, "La 4f": 0.097, "Y 4d": 0.77}}, "structure": {"cell": {"a": 3.938, "c": 16.907}, "sites": [["La", "2g", 0, 0, 0.1425], ["La", "2g", 0, 0, 0.3812], ["Y", "1c", 0.5, 0.5, 0], ["Mg", "1d", 0.5, 0.5, 0.5], ["Mg", "2h", 0.5, 0.5, 0.2614]], "relaxed_in": "r²SCAN", "starting_structure": "a calculated one from the Alexandria database"}, "ground_state": {"method": "r²SCAN", "program": "our DFT code", "energy_above_hull_meV_per_atom": 22, "magnetic_order": "antiferromagnetic"}, "notes_on_the_results": {"notes": ["Within 1.5 eV of the Fermi level the density of states, per eV and atom and averaged over about 0.1 eV, is highest (2.08) at the upper end of that range. Within 1.5 eV of the Fermi level it is lowest (0.48) at the lower end of that range."]}, "run_times": {"this_property": ["Our DFT code, r²SCAN single point with density of states, 2 runs (16 atoms, 243 k-points, 867-point k-mesh for the density of states, spin-polarised): 81 s to 2.0 min each on 16 vCPUs (AMD EPYC)."]}}